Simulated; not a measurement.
{"series": "cyclo[C(CH2)CCHCHCH]* → cyclo[C(CH)CCHCHCH]* + H* on PtSi(011)", "what_changes": "the layer that covers the face", "about": "These values are gathered from the members' own records, and the series may have further members that aren't given here. A pair of members is compared in the methods that have both. The methods disagree on it if two put it in opposite orders, each by more than any stated margin, and it's otherwise too close to tell if one is within that margin. Signs are counted likewise. A percentage is null where the mean size is within the margin. Agreement between methods doesn't show that they're right.", "quantities": [{"quantity": "the top above the reactants, in eV", "methods_and_checks": ["Plane-wave PAW DFT. rev-vdW-DF2 made the structures and vibrations, from starts that learned potentials proposed, and r²SCAN+rVV10, optB88-vdW and RPBE are single points on those structures. optB88-vdW is close kin to rev-vdW-DF2, so their agreement shows little. RPBE has no dispersion, so it binds large fragments too weakly, to the slab and to each other. A star marks what is adsorbed. Energies are electronic, with no zero-point energy unless they say so. PET-MAD ran with D3 dispersion. A covered cell keeps its whole layer, and no barrier to getting through that is counted. Against 15 barriers of small molecules on Ru, Rh, Ir and NiAl, derived from measurements (three are those of functionals that match molecular beams, one of them RPBE), the mean absolute error was 0.41 eV (46% of the mean size) in rev-vdW-DF2, 0.50 (55%) in r²SCAN+rVV10, 0.35 (39%) in optB88-vdW and 0.16 (18%) in RPBE. On average rev-vdW-DF2 put the 7 from the gas 0.56 eV (77%) too low, the 5 splittings on the surface 0.29 eV (31%) too low and the 3 recombinations 0.28 eV (22%) too high. In rev-vdW-DF2, 29 differences between them of over 0.2 eV (0.87 on average) were 58% off, and 86% had the right sign. So rev-vdW-DF2 missed our pass mark (0.2 eV and 25%, with differences under 50% off and 85% right in sign). RPBE met it. Trends between faces are barely tested. No measured case had a halogen, a precursor or a large ligand, or was on Mo or a silicide. That check is of clean faces. Among spectators only two values were checked, water's binding among O on Ru and CO's barrier to burning among O on Rh (with 0.44 of a layer, against the measured 0.5), and the mean absolute error was 0.18 eV (20% of the mean size) in rev-vdW-DF2, 0.33 (37%) in r²SCAN+rVV10, 0.18 (21%) in optB88-vdW and 0.27 (30%) in RPBE. These are too few for a pass."], "members": [{"member": "none", "rev-vdW-DF2": 1.32, "r²SCAN+rVV10": 1.38, "optB88-vdW": 1.34, "RPBE": 1.12}, {"member": "Si*, 25 in the cell, or 15.8 a nm²", "note": "Its own record lists doubts. ", "rev-vdW-DF2": 1.4, "r²SCAN+rVV10": 1.47, "optB88-vdW": 1.25, "RPBE": 1.58}], "agreement": {"margin": 0.05, "all methods but RPBE": {"on_each_member's_sign": {"agree": 2, "disagree": 0}, "on_each_pair's_order": {"agree": 0, "disagree": 1}}, "all methods": {"on_each_member's_sign": {"agree": 2, "disagree": 0}, "on_each_pair's_order": {"agree": 0, "disagree": 1}}, "r²SCAN+rVV10 against rev-vdW-DF2": {"on_each_member's_sign": {"agree": 2, "disagree": 0}, "on_each_pair's_order": {"agree": 1, "disagree": 0}, "mean_difference": 0.065, "mean_absolute_difference_as_percent_of_the_mean_size": 4.8, "mean_absolute_difference_in_changes_between_members_as_percent_of_their_mean_size": 12.5}, "optB88-vdW against rev-vdW-DF2": {"on_each_member's_sign": {"agree": 2, "disagree": 0}, "on_each_pair's_order": {"agree": 0, "disagree": 1}, "mean_difference": -0.065, "mean_absolute_difference_as_percent_of_the_mean_size": 6.2, "mean_absolute_difference_in_changes_between_members_as_percent_of_their_mean_size": 212.5}, "RPBE against rev-vdW-DF2": {"on_each_member's_sign": {"agree": 2, "disagree": 0}, "on_each_pair's_order": {"agree": 1, "disagree": 0}, "mean_difference": -0.01, "mean_absolute_difference_as_percent_of_the_mean_size": 14.0, "mean_absolute_difference_in_changes_between_members_as_percent_of_their_mean_size": 475.0}}}]}